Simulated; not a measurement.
{"series": "Capture at the (-1/-2) level of v_Si in 4H-SiC, alone and with a neighbouring defect", "what_changes": "the neighbour", "about": "These values are gathered from the members' own records, and the series may have further members that aren't given here. A pair of members is compared in the methods that have both. The methods disagree on it if two put it in opposite orders, each by more than any stated margin, and it's otherwise too close to tell if one is within that margin. Signs are counted likewise. A percentage is null where the mean size is within the margin. Agreement between methods doesn't show that they're right.", "quantities": [{"quantity": "the level above the valence band, in eV", "methods_and_checks": ["DFT, in supercells of 120 to 224 sites, with the screened hybrid HSE06, r²SCAN with 1/ε∞ of exact exchange (DD-r²SCAN), the middle-range hybrid HISS and plain r²SCAN. Each has its own band edges and its own curves, along the line between the two charges' minima. A small v is a vacancy. HSE06's levels passed their lab check, missing 55 measured ones, mostly in Si, Ge and GaN, by 0.13 eV on average (10% of the gap), while HISS's and r²SCAN's failed it. HSE06's differences within a host missed by 0.14 eV, nearly their own mean size, its only three in oxides were about 0.4 eV too shallow, and no gate oxide or silicon nitride was checked."], "members": [{"member": "v_Si", "note": "It lies on the quasi-cubic site of Si. Its own record has further notes.", "HSE06": 2.39, "DD-r²SCAN": 2.56, "r²SCAN": 2.0}, {"member": "v_C–v_Si", "note": "It lies on the quasi-cubic site of C and the quasi-cubic site of Si. Its own record has further notes.", "HSE06": 2.35, "DD-r²SCAN": 2.54, "r²SCAN": 1.99}, {"member": "v_Si–v_Si", "note": "It lies on the quasi-cubic site of Si and the quasi-cubic site of Si. Its own record has further notes. Its -2 is a form that was reached from a neighbouring charge, 0.31 eV (10% of the gap) under the search's, and other members may have such a form uncounted. The search for starts, in HSE06 or r²SCAN, met a state well under its own lowest v_Si–v_Si(-1), at this charge or another, in which the host had rearranged further or another defect had formed. That state wasn't taken as a start. The search for starts, in HSE06 or r²SCAN, met a state well under its own lowest v_Si–v_Si(-2), at this charge or another, in which the host had rearranged further or another defect had formed. That state wasn't taken as a start. In every method and cell v_Si–v_Si(-1) changes its electronic state about midway between the minima, and its relaxation energies, and any stop of the level, are from past that change.", "HSE06": 1.77, "r²SCAN": 1.29}, {"member": "v_Si–H_i", "note": "It lies on the hexagonal site of Si. Its own record has further notes.", "HSE06": 2.29, "DD-r²SCAN": 2.45, "r²SCAN": 1.95}, {"member": "B_C–v_Si", "note": "It lies on the hexagonal site of Si and the quasi-cubic site of C. Its own record has further notes. The search for starts, in HSE06 or r²SCAN, met a state well under its own lowest B_C–v_Si(-1), at this charge or another, in which the host had rearranged further or another defect had formed. That state wasn't taken as a start. The search for starts, in HSE06 or r²SCAN, met a state well under its own lowest B_C–v_Si(-2), at this charge or another, in which the host had rearranged further or another defect had formed. That state wasn't taken as a start.", "HSE06": 2.36, "DD-r²SCAN": 2.55}, {"member": "B_Si–v_Si", "note": "It lies on the hexagonal site of Si and the hexagonal site of Si. Its own record has further notes.", "HSE06": 1.76, "DD-r²SCAN": 1.93, "r²SCAN": 1.38}, {"member": "C_Si–v_Si", "note": "It lies on the hexagonal site of Si and the quasi-cubic site of Si. Its own record has further notes.", "HSE06": 2.39, "DD-r²SCAN": 2.55, "r²SCAN": 2.0}, {"member": "N_C–v_Si", "note": "It lies on the hexagonal site of C and the quasi-cubic site of Si. Its own record has further notes.", "HSE06": 2.3, "DD-r²SCAN": 2.47, "r²SCAN": 1.95}, {"member": "O_C–v_Si", "note": "It lies on the hexagonal site of C and the quasi-cubic site of Si. Its own record has further notes.", "HSE06": 2.32, "DD-r²SCAN": 2.51}, {"member": "v_Si–O_i", "note": "It lies on the quasi-cubic site of Si. Its own record has further notes. The search for starts, in HSE06 or r²SCAN, met a state well under its own lowest v_Si–O_i(-2), at this charge or another, in which the host had rearranged further or another defect had formed. That state wasn't taken as a start.", "HSE06": 2.59, "DD-r²SCAN": 2.79, "r²SCAN": 2.26}, {"member": "F_C–v_Si", "note": "It lies on the hexagonal site of C and the quasi-cubic site of Si. Its own record has further notes.", "HSE06": 2.76, "DD-r²SCAN": 2.83, "r²SCAN": 2.32}, {"member": "v_Si–F_i", "note": "It lies on the quasi-cubic site of Si. Its own record has further notes.", "HSE06": 2.48, "DD-r²SCAN": 2.64, "r²SCAN": 2.17}, {"member": "Mg_Si–v_Si", "note": "It lies on the quasi-cubic site of Si and the quasi-cubic site of Si. Its own record has further notes. The search for starts, in HSE06 or r²SCAN, met a state well under its own lowest Mg_Si–v_Si(-1), at this charge or another, in which the host had rearranged further or another defect had formed. That state wasn't taken as a start. The search for starts, in HSE06 or r²SCAN, met a state well under its own lowest Mg_Si–v_Si(-2), at this charge or another, in which the host had rearranged further or another defect had formed. That state wasn't taken as a start.", "HSE06": 1.71}, {"member": "Al_Si–v_Si", "note": "It lies on the hexagonal site of Si and the quasi-cubic site of Si. Its own record has further notes. The search for starts, in HSE06 or r²SCAN, met a state well under its own lowest Al_Si–v_Si(-1), at this charge or another, in which the host had rearranged further or another defect had formed. That state wasn't taken as a start.", "HSE06": 1.7, "DD-r²SCAN": 1.89, "r²SCAN": 1.3}, {"member": "P_C–v_Si", "note": "It lies on the hexagonal site of Si and the quasi-cubic site of C. Its own record has further notes. The search for starts, in HSE06 or r²SCAN, met a state well under its own lowest P_C–v_Si(-1), at this charge or another, in which the host had rearranged further or another defect had formed. That state wasn't taken as a start.", "HSE06": 2.64, "DD-r²SCAN": 2.64, "r²SCAN": 2.16}, {"member": "P_Si–v_Si", "note": "It lies on the hexagonal site of Si and the quasi-cubic site of Si. Its own record has further notes.", "HSE06": 2.31, "DD-r²SCAN": 2.49}, {"member": "S_C–v_Si", "note": "It lies on the hexagonal site of C and the quasi-cubic site of Si. Its own record has further notes.", "HSE06": 2.23, "DD-r²SCAN": 2.43, "r²SCAN": 1.88}, {"member": "Ti_Si–v_Si", "note": "It lies on the hexagonal site of Si and the quasi-cubic site of Si. Its own record has further notes. The search for starts, in HSE06 or r²SCAN, met a state well under its own lowest Ti_Si–v_Si(-1), at this charge or another, in which the host had rearranged further or another defect had formed. That state wasn't taken as a start.", "HSE06": 2.14, "DD-r²SCAN": 2.32, "r²SCAN": 1.76}, {"member": "V_Si–v_Si", "note": "It lies on the hexagonal site of Si and the quasi-cubic site of Si. Its own record has further notes.", "HSE06": 2.31, "DD-r²SCAN": 2.47, "r²SCAN": 1.94}, {"member": "Ga_Si–v_Si", "note": "It lies on the hexagonal site of Si and the hexagonal site of Si. Its own record has further notes. The search for starts, in HSE06 or r²SCAN, met a state well under its own lowest Ga_Si–v_Si(-1), at this charge or another, in which the host had rearranged further or another defect had formed. That state wasn't taken as a start.", "HSE06": 1.74, "DD-r²SCAN": 1.93, "r²SCAN": 1.36}, {"member": "Ge_Si–v_Si", "note": "It lies on the hexagonal site of Si and the hexagonal site of Si. Its own record has further notes.", "HSE06": 2.49, "DD-r²SCAN": 2.66, "r²SCAN": 2.06}, {"member": "As_Si–v_Si", "note": "It lies on the quasi-cubic site of Si and the quasi-cubic site of Si. Its own record has further notes.", "HSE06": 2.3, "DD-r²SCAN": 2.49, "r²SCAN": 1.95}]}, {"quantity": "the mean of the two charges' relaxation energies, in eV", "methods_and_checks": ["DFT, in supercells of 120 to 224 sites, with the screened hybrid HSE06, r²SCAN with 1/ε∞ of exact exchange (DD-r²SCAN), the middle-range hybrid HISS and plain r²SCAN. Each has its own band edges and its own curves, along the line between the two charges' minima. A small v is a vacancy. These missed their lab check: 20 in HSE06, mostly in GaN, were too large by 0.17 eV on average (53% of their mean), as an offset and not a factor, though changes within a host were good to 28%."], "members": [{"member": "v_Si", "note": "It lies on the quasi-cubic site of Si. Its own record has further notes.", "HSE06": 0.33, "DD-r²SCAN": 0.36, "r²SCAN": 0.28}, {"member": "v_C–v_Si", "note": "It lies on the quasi-cubic site of C and the quasi-cubic site of Si. Its own record has further notes.", "HSE06": 0.34, "DD-r²SCAN": 0.37, "r²SCAN": 0.27}, {"member": "v_Si–v_Si", "note": "It lies on the quasi-cubic site of Si and the quasi-cubic site of Si. Its own record has further notes. Its -2 is a form that was reached from a neighbouring charge, 0.31 eV (10% of the gap) under the search's, and other members may have such a form uncounted. HISS's rests on an extended curve. In every method and cell v_Si–v_Si(-1) changes its electronic state about midway between the minima, and its relaxation energies, and any stop of the level, are from past that change."}, {"member": "v_Si–H_i", "note": "It lies on the hexagonal site of Si. Its own record has further notes.", "HSE06": 0.36}, {"member": "B_C–v_Si", "note": "It lies on the hexagonal site of Si and the quasi-cubic site of C. Its own record has further notes.", "HSE06": 0.34, "DD-r²SCAN": 0.37, "r²SCAN": 0.31}, {"member": "B_Si–v_Si", "note": "It lies on the hexagonal site of Si and the hexagonal site of Si. Its own record has further notes.", "r²SCAN": 0.21}, {"member": "C_Si–v_Si", "note": "It lies on the hexagonal site of Si and the quasi-cubic site of Si. Its own record has further notes.", "HSE06": 0.31, "DD-r²SCAN": 0.34, "r²SCAN": 0.27}, {"member": "N_C–v_Si", "note": "It lies on the hexagonal site of C and the quasi-cubic site of Si. Its own record has further notes.", "HSE06": 0.33, "DD-r²SCAN": 0.35, "r²SCAN": 0.28}, {"member": "O_C–v_Si", "note": "It lies on the hexagonal site of C and the quasi-cubic site of Si. Its own record has further notes.", "HSE06": 0.37, "r²SCAN": 0.32}, {"member": "v_Si–O_i", "note": "It lies on the quasi-cubic site of Si. Its own record has further notes.", "r²SCAN": 0.33}, {"member": "F_C–v_Si", "note": "It lies on the hexagonal site of C and the quasi-cubic site of Si. Its own record has further notes.", "HSE06": 0.58, "DD-r²SCAN": 0.64, "r²SCAN": 0.54}, {"member": "v_Si–F_i", "note": "It lies on the quasi-cubic site of Si. Its own record has further notes.", "r²SCAN": 0.32}, {"member": "Mg_Si–v_Si", "note": "It lies on the quasi-cubic site of Si and the quasi-cubic site of Si. Its own record has further notes. In HSE06 and HISS Mg_Si–v_Si(-2) changes its electronic state on the way to the conduction band, probably as its remaining hole hops to the carrier's atom.", "HSE06": 0.42}, {"member": "Al_Si–v_Si", "note": "It lies on the hexagonal site of Si and the quasi-cubic site of Si. Its own record has further notes."}, {"member": "P_C–v_Si", "note": "It lies on the hexagonal site of Si and the quasi-cubic site of C. Its own record has further notes.", "HSE06": 0.54, "DD-r²SCAN": 0.53, "r²SCAN": 0.45}, {"member": "P_Si–v_Si", "note": "It lies on the hexagonal site of Si and the quasi-cubic site of Si. Its own record has further notes.", "HSE06": 0.32, "DD-r²SCAN": 0.36, "r²SCAN": 0.28}, {"member": "S_C–v_Si", "note": "It lies on the hexagonal site of C and the quasi-cubic site of Si. Its own record has further notes.", "HSE06": 0.39, "DD-r²SCAN": 0.42, "r²SCAN": 0.33}, {"member": "Ti_Si–v_Si", "note": "It lies on the hexagonal site of Si and the quasi-cubic site of Si. Its own record has further notes.", "HSE06": 0.31, "DD-r²SCAN": 0.35, "r²SCAN": 0.27}, {"member": "V_Si–v_Si", "note": "It lies on the hexagonal site of Si and the quasi-cubic site of Si. Its own record has further notes.", "r²SCAN": 0.33}, {"member": "Ga_Si–v_Si", "note": "It lies on the hexagonal site of Si and the hexagonal site of Si. Its own record has further notes.", "r²SCAN": 0.21}, {"member": "Ge_Si–v_Si", "note": "It lies on the hexagonal site of Si and the hexagonal site of Si. Its own record has further notes.", "HSE06": 0.35, "r²SCAN": 0.31}, {"member": "As_Si–v_Si", "note": "It lies on the quasi-cubic site of Si and the quasi-cubic site of Si. Its own record has further notes.", "HSE06": 0.34, "DD-r²SCAN": 0.37, "r²SCAN": 0.28}]}, {"quantity": "the classical barrier to capturing an electron, in eV, where the level is in the gap and the curves give one under 2.5", "methods_and_checks": ["DFT, in supercells of 120 to 224 sites, with the screened hybrid HSE06, r²SCAN with 1/ε∞ of exact exchange (DD-r²SCAN), the middle-range hybrid HISS and plain r²SCAN. Each has its own band edges and its own curves, along the line between the two charges' minima. A small v is a vacancy. These missed their lab check: half of 16 in HSE06 were 0.12 to 2.3 eV where the measured activation energy is under 0.09, so a high one doesn't show that the real capture is slow."], "members": [{"member": "v_Si", "note": "It lies on the quasi-cubic site of Si. Its own record has further notes. HSE06's, HISS's and r²SCAN's rest on an extended curve.", "r²SCAN": 0.08}, {"member": "v_C–v_Si", "note": "It lies on the quasi-cubic site of C and the quasi-cubic site of Si. Its own record has further notes.", "r²SCAN": 0.08}, {"member": "v_Si–v_Si", "note": "It lies on the quasi-cubic site of Si and the quasi-cubic site of Si. Its own record has further notes. Its -2 is a form that was reached from a neighbouring charge, 0.31 eV (10% of the gap) under the search's, and other members may have such a form uncounted. In every method and cell v_Si–v_Si(-1) changes its electronic state about midway between the minima, and its relaxation energies, and any stop of the level, are from past that change."}, {"member": "v_Si–H_i", "note": "It lies on the hexagonal site of Si. Its own record has further notes. HSE06's, DD-r²SCAN's, HISS's and r²SCAN's rest on an extended curve."}, {"member": "B_C–v_Si", "note": "It lies on the hexagonal site of Si and the quasi-cubic site of C. Its own record has further notes. HSE06's, HISS's and r²SCAN's rest on an extended curve."}, {"member": "B_Si–v_Si", "note": "It lies on the hexagonal site of Si and the hexagonal site of Si. Its own record has further notes."}, {"member": "C_Si–v_Si", "note": "It lies on the hexagonal site of Si and the quasi-cubic site of Si. Its own record has further notes. HSE06's, HISS's and r²SCAN's rest on an extended curve."}, {"member": "N_C–v_Si", "note": "It lies on the hexagonal site of C and the quasi-cubic site of Si. Its own record has further notes. HSE06's is 0.2 to 0.3, by where the extension begins. DD-r²SCAN's, HISS's and r²SCAN's rest on an extended curve. In HSE06 the range of the electron's barrier includes an extension from a point at which two orbitals seem to mix, which tends to be too high."}, {"member": "O_C–v_Si", "note": "It lies on the hexagonal site of C and the quasi-cubic site of Si. Its own record has further notes.", "r²SCAN": 0.05}, {"member": "v_Si–O_i", "note": "It lies on the quasi-cubic site of Si. Its own record has further notes.", "HSE06": 0.02, "DD-r²SCAN": 0.07, "r²SCAN": 0.0}, {"member": "F_C–v_Si", "note": "It lies on the hexagonal site of C and the quasi-cubic site of Si. Its own record has further notes. DD-r²SCAN's and HISS's rest on an extended curve.", "HSE06": 0.01, "DD-r²SCAN": 0.02, "r²SCAN": 0.02}, {"member": "v_Si–F_i", "note": "It lies on the quasi-cubic site of Si. Its own record has further notes. HSE06's, DD-r²SCAN's, HISS's and r²SCAN's rest on an extended curve.", "HSE06": 0.02, "DD-r²SCAN": 0.05, "r²SCAN": 0.01}, {"member": "Mg_Si–v_Si", "note": "It lies on the quasi-cubic site of Si and the quasi-cubic site of Si. Its own record has further notes. HSE06's and HISS's rest on an extended curve. In HSE06 and HISS Mg_Si–v_Si(-2) changes its electronic state on the way to the conduction band, probably as its remaining hole hops to the carrier's atom."}, {"member": "Al_Si–v_Si", "note": "It lies on the hexagonal site of Si and the quasi-cubic site of Si. Its own record has further notes."}, {"member": "P_C–v_Si", "note": "It lies on the hexagonal site of Si and the quasi-cubic site of C. Its own record has further notes.", "HSE06": 0.0, "DD-r²SCAN": 0.04, "r²SCAN": 0.0}, {"member": "P_Si–v_Si", "note": "It lies on the hexagonal site of Si and the quasi-cubic site of Si. Its own record has further notes. HSE06's is 0.2 to 0.4, by where the extension begins. DD-r²SCAN's and HISS's rest on an extended curve. In HSE06 the range of the electron's barrier includes an extension from a point at which two orbitals seem to mix, which tends to be too high. In r²SCAN the carrier moves to other atoms on the way to the conduction band, and the curves follow it."}, {"member": "S_C–v_Si", "note": "It lies on the hexagonal site of C and the quasi-cubic site of Si. Its own record has further notes.", "r²SCAN": 0.09}, {"member": "Ti_Si–v_Si", "note": "It lies on the hexagonal site of Si and the quasi-cubic site of Si. Its own record has further notes. DD-r²SCAN's rests on an extended curve. In DD-r²SCAN the carrier moves to other atoms on the way to the conduction band, and the curves follow it."}, {"member": "V_Si–v_Si", "note": "It lies on the hexagonal site of Si and the quasi-cubic site of Si. Its own record has further notes. HSE06's, DD-r²SCAN's, HISS's and r²SCAN's rest on an extended curve."}, {"member": "Ga_Si–v_Si", "note": "It lies on the hexagonal site of Si and the hexagonal site of Si. Its own record has further notes."}, {"member": "Ge_Si–v_Si", "note": "It lies on the hexagonal site of Si and the hexagonal site of Si. Its own record has further notes. HSE06's, DD-r²SCAN's, HISS's and r²SCAN's rest on an extended curve.", "HSE06": 0.08, "r²SCAN": 0.07}, {"member": "As_Si–v_Si", "note": "It lies on the quasi-cubic site of Si and the quasi-cubic site of Si. Its own record has further notes. HSE06's, DD-r²SCAN's, HISS's and r²SCAN's rest on an extended curve."}]}, {"quantity": "the classical barrier to capturing a hole, in eV, where the level is in the gap and the curves give one under 2.5", "methods_and_checks": ["DFT, in supercells of 120 to 224 sites, with the screened hybrid HSE06, r²SCAN with 1/ε∞ of exact exchange (DD-r²SCAN), the middle-range hybrid HISS and plain r²SCAN. Each has its own band edges and its own curves, along the line between the two charges' minima. A small v is a vacancy. These missed their lab check: half of 16 in HSE06 were 0.12 to 2.3 eV where the measured activation energy is under 0.09, so a high one doesn't show that the real capture is slow."], "members": [{"member": "v_Si", "note": "It lies on the quasi-cubic site of Si. Its own record has further notes. HSE06's is over 2.5."}, {"member": "v_C–v_Si", "note": "It lies on the quasi-cubic site of C and the quasi-cubic site of Si. Its own record has further notes. HSE06's is over 2.5."}, {"member": "v_Si–v_Si", "note": "It lies on the quasi-cubic site of Si and the quasi-cubic site of Si. Its own record has further notes. Its -2 is a form that was reached from a neighbouring charge, 0.31 eV (10% of the gap) under the search's, and other members may have such a form uncounted. In every method and cell v_Si–v_Si(-1) changes its electronic state about midway between the minima, and its relaxation energies, and any stop of the level, are from past that change."}, {"member": "v_Si–H_i", "note": "It lies on the hexagonal site of Si. Its own record has further notes. HSE06's is over 2.5."}, {"member": "B_C–v_Si", "note": "It lies on the hexagonal site of Si and the quasi-cubic site of C. Its own record has further notes. HSE06's is over 2.5."}, {"member": "B_Si–v_Si", "note": "It lies on the hexagonal site of Si and the hexagonal site of Si. Its own record has further notes. HSE06's is over 2.5."}, {"member": "C_Si–v_Si", "note": "It lies on the hexagonal site of Si and the quasi-cubic site of Si. Its own record has further notes. HSE06's is over 2.5."}, {"member": "N_C–v_Si", "note": "It lies on the hexagonal site of C and the quasi-cubic site of Si. Its own record has further notes. HSE06's is over 2.5."}, {"member": "O_C–v_Si", "note": "It lies on the hexagonal site of C and the quasi-cubic site of Si. Its own record has further notes. HSE06's is over 2.5."}, {"member": "v_Si–O_i", "note": "It lies on the quasi-cubic site of Si. Its own record has further notes. HSE06's is over 2.5."}, {"member": "F_C–v_Si", "note": "It lies on the hexagonal site of C and the quasi-cubic site of Si. Its own record has further notes. HSE06's is not found, as the level stops moving. HISS's rests on an extended curve."}, {"member": "v_Si–F_i", "note": "It lies on the quasi-cubic site of Si. Its own record has further notes. HSE06's is over 2.5."}, {"member": "Mg_Si–v_Si", "note": "It lies on the quasi-cubic site of Si and the quasi-cubic site of Si. Its own record has further notes. HSE06's and HISS's rest on an extended curve."}, {"member": "Al_Si–v_Si", "note": "It lies on the hexagonal site of Si and the quasi-cubic site of Si. Its own record has further notes. HSE06's is over 2.5."}, {"member": "P_C–v_Si", "note": "It lies on the hexagonal site of Si and the quasi-cubic site of C. Its own record has further notes. HSE06's is over 2.5."}, {"member": "P_Si–v_Si", "note": "It lies on the hexagonal site of Si and the quasi-cubic site of Si. Its own record has further notes. HSE06's is over 2.5."}, {"member": "S_C–v_Si", "note": "It lies on the hexagonal site of C and the quasi-cubic site of Si. Its own record has further notes. HSE06's is over 2.5."}, {"member": "Ti_Si–v_Si", "note": "It lies on the hexagonal site of Si and the quasi-cubic site of Si. Its own record has further notes. HSE06's is over 2.5."}, {"member": "V_Si–v_Si", "note": "It lies on the hexagonal site of Si and the quasi-cubic site of Si. Its own record has further notes. HSE06's is over 2.5."}, {"member": "Ga_Si–v_Si", "note": "It lies on the hexagonal site of Si and the hexagonal site of Si. Its own record has further notes. HSE06's is over 2.5."}, {"member": "Ge_Si–v_Si", "note": "It lies on the hexagonal site of Si and the hexagonal site of Si. Its own record has further notes. HSE06's is over 2.5."}, {"member": "As_Si–v_Si", "note": "It lies on the quasi-cubic site of Si and the quasi-cubic site of Si. Its own record has further notes. HSE06's is over 2.5."}]}]}